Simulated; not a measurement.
{"formula": "SrCaNi4Si2", "space_group": "P-6m2", "property": "orbital make-up of the electronic states", "method": {"name": "r²SCAN, with Löwdin's projections of the states", "program": "our DFT code", "known_error": "In our tests on 61 crystals, our DFT code and VASP agreed within 0.05 eV on a centre and 1 point on a share nine times in ten, but another choice of orbitals often changes a share by 10 to 60% of itself, and typically moves a centre by 0.1 eV, or by 0.3 for an early metal's d and 0.7 for a metal's p."}, "notes": ["Our DFT code projects the states on free atoms' orbitals, made orthogonal by Löwdin's method, and our own script averages over energy, so counts and shares are approximate.", "A shell's centre is the mean energy of the middle 80% of its filled states, over all its element's atoms, and its marks are the means around their 10% and 90% points. Its count includes its share of the bonds, so a formally empty shell has one too.", "Energies are from the Fermi level, and states are counted down to −12 eV, or −17 for Si 3p. A shell may have gaps between its marks, so its centre is a mean and needn't be a level. Weight in a distant band can pull a mark far out, and the centre too.", "Densities of states are of both spins, and are converged to about 5%, except beside narrow peaks and in dips. Those at the Fermi level are averaged over about 0.1 eV, so beside a steep edge they take in its tail.", "The rest of the states lies in shells that aren't named, such as most elements' outer s, or in no orbital, as between the atoms. Most metals' empty p shells aren't projected on, so their neighbours' counts and shares take in part of that weight.", "The empty d shells of Sr and Ca are projected on for the shares, and not for the counts.", "The d shells of Sr and Ca are wide enough to take in part of the neighbours' states, so their weight at the Fermi level can be too high."], "structure": {"cell": {"a": 3.981, "c": 10.203}, "sites": [["Sr", "1a", 0, 0, 0], ["Ca", "1d", "1/3", "2/3", 0.5], ["Ni", "2g", 0, 0, 0.2944], ["Ni", "2h", "1/3", "2/3", 0.2231], ["Si", "2i", "2/3", "1/3", 0.2591]], "relaxed_in": "r²SCAN", "starting_structure": "a calculated one from the Open Quantum Materials Database"}, "values": {"filled_shells": {"Ni 3d": {"electrons_per_atom": 9.0, "centre_eV": -1.99, "lower_mark_eV": -3.7, "upper_mark_eV": -0.9}, "Si 3p": {"electrons_per_atom": 3.5, "centre_eV": -3.52, "lower_mark_eV": -5.6, "upper_mark_eV": -0.7}}, "states_at_the_fermi_level_per_eV_per_atom": 0.56, "mean_states_per_eV_per_atom_in_ranges_from_the_fermi_level": {"−1.5 to 0 eV": 1.3, "−0.3 to 0 eV": 0.63, "0 to 0.3 eV": 0.49, "0 to 1.5 eV": 0.51}, "shares_at_the_fermi_level_percent": {"Ni 3d": 49, "Si 3p": 19, "Sr 4d": 8, "Ca 3d": 6, "the rest": 18}, "states_at_the_fermi_level_per_eV_per_atom_of_its_element": {"Sr 4d": 0.36, "Ca 3d": 0.26, "Ni 3d": 0.54, "Si 3p": 0.43}}, "ground_state": {"method": "r²SCAN", "program": "our DFT code", "energy_above_hull_meV_per_atom": 7, "magnetic_order": "none"}, "notes_on_the_results": {"notes": ["Within 1.5 eV of the Fermi level the density of states, per eV and atom and averaged over about 0.1 eV, is highest (2.94) at −1.10 eV. It stays above half of that from −1.48 to −0.88 eV. Within 1.5 eV of the Fermi level it is lowest (0.45) at +0.30 eV."]}, "run_times": {"this_property": ["Our DFT code, r²SCAN single point with density of states, 2 runs (8 atoms, 400 k-points, 2,527-point k-mesh for the density of states): 63 to 64 s each on 4 vCPUs (AMD EPYC).", "Of these, the runs added for the analysis of the shells (methods run: r²SCAN) used 4.3 vCPU-minutes.", "Of these, the runs added for the analysis of the Fermi level (methods run: r²SCAN) used 4.2 vCPU-minutes.", "A calculation may also rest on runs that weren't added for it."]}}